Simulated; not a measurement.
{"formula": "BaTiTeO6", "space_group": "P312", "property": "relaxed structure and formation energy", "method": {"name": "r²SCAN", "program": "dft", "known_error": "On oxides and halides in our tests, it missed measured formation enthalpies by 0.07 eV per atom and volumes by 1% on average. Its competing phases and elements may have used any of our builds. Put on one zero, their energies agreed within 0.13 meV per atom in nine of ten, but about one magnetic run in fifty ended in another state."}, "notes": ["A learned potential took the relaxation's first steps, and DFT finished it. No distortion of lower symmetry was looked for, except any that an order of spins or orbitals brings, so the crystal may be unstable against one.", "The values with spin–orbit coupling rest on a further run, with no atom moved. All the others leave it out.", "The hull is built from a list of measured and predicted phases of these elements, in the same method. Most of those were relaxed by a learned potential and then loosely by DFT, which in a few left the potential's cell as it was.", "In our tests the cohesive energies of 22 transition metals missed by 0.4 eV per atom on average, and a compound carries its elements' errors in proportion.", "The gap in r²SCAN is typically 20 to 30% too narrow, by our tests."], "values": {"formation_energy_eV_per_atom": -2.453, "energy_above_hull_meV_per_atom": 0, "cohesive_energy_eV_per_atom": 5.35, "band_gap_eV": 2.96, "gap_is_direct": true, "least_direct_gap_eV": 2.96, "density_g_per_cm3": 4.98, "volume_Å3_per_atom": 15.14, "magnetic_order": "none", "formation_energy_with_spin_orbit_eV_per_atom": -2.445, "band_gap_with_spin_orbit_eV": 2.96, "least_direct_gap_with_spin_orbit_eV": 2.96, "dimensions_of_bonding": 3, "is_polar": false, "nearest_neighbours_Å": {"Te–O": 1.93, "Ti–O": 1.97, "Ba–O": 2.71}, "neighbours": {"Ba": "6 O at 2.71 Å [BaO₆ octahedron, angles 82 to 99°; 6 more O at 3.65 Å]", "Ti": "6 O at 1.97 Å [TiO₆ octahedron, angles 78 to 100°]", "Te": "6 O at 1.93 Å [TeO₆ octahedron, angles 79 to 100°]", "O": "1 Te at 1.93 Å, 1 Ti at 1.97 Å (Te–O–Ti 101°) and 1 Ba at 2.71 Å"}, "lowest_mixture_of_other_formulas": [{"formula": "BaTeO4", "space_group": "Pbcn", "share_of_atoms": 0.667, "formation_energy_eV_per_atom": -1.948, "structure_is_from": "the Materials Project"}, {"formula": "TiO2", "space_group": "I4_1/amd", "share_of_atoms": 0.333, "formation_energy_eV_per_atom": -3.326, "structure_is_from": "the Materials Project"}], "energy_above_that_mixture_meV_per_atom": -45}, "structure": {"cell": {"a": 5.233, "c": 5.748}, "sites": [["Ba", "1a", 0, 0, 0], ["Ti", "1d", "1/3", "2/3", 0.5], ["Te", "1f", "2/3", "1/3", 0.5], ["O", "6l", 0.3937, 0.0057, 0.6904]], "relaxed_in": "r²SCAN", "before_relaxation": {"source": "a calculated one, made by putting other elements into a structure from the Materials Project or the Crystallography Open Database and relaxing it with the learned potential PET-OMat", "space_group": "P312", "cell": {"a": 5.295, "c": 5.804}, "sites": [["Ba", "1a", 0, 0, 0], ["Ti", "1d", "1/3", "2/3", 0.5], ["Te", "1f", "2/3", "1/3", 0.5], ["O", "6l", 0.3952, 0.0045, 0.6917]]}}, "notes_on_the_results": {"notes": ["Through its 6 O, Ba shares corners with 6 Ti and 6 Te. Through its 6 O, Ti shares edges with 3 Te, and corners with 6 Ba. Through its 6 O, Te shares edges with 3 Ti, and corners with 6 Ba.", "The formation energy is relative to bcc Ba, ω-Ti (lower in r²SCAN than its usual form), trigonal Te and O₂ molecules.", "The TiO₂ in the mixture lies 14 meV per atom below its usual form, which is in space group P4_2/mnm (COD 9001681).", "Another structure of this formula, one from Alexandria in space group P-31c, is level with the crystal, and has nearly the same volume.", "No moments survive from a start with parallel spins.", "The band gap is direct, at Γ."]}, "run_times": {"relaxation_and_ground_state": ["The learned potential PET-MAD, first guess at the structure, which DFT may not use (9 atoms): 13 s on 4 vCPUs (Intel Xeon).", "r²SCAN single point, 3 runs (9 atoms): from 8 s (81 k-points, spin-polarised) to 11 s (4×4×4 k-mesh) on 4 vCPUs, summing to 27 s.", "r²SCAN relaxation (9 atoms, 81 k-points, 5 steps): 17 s on 4 vCPUs (Intel Xeon Platinum 8259CL).", "r²SCAN single point with band energies (9 atoms, 81 k-points, bands at 66 k-points): 5 s on 16 vCPUs (AMD EPYC).", "r²SCAN single point with band energies (9 atoms, 81 k-points, bands at 3 k-points): 5 s on 4 vCPUs (AMD EPYC 9R45).", "r²SCAN+SOC single point with band energies (9 atoms, 4×4×4 k-mesh, bands at 8 k-points): 13 s on 16 vCPUs (AMD EPYC).", "Together these used 8.9 vCPU-minutes."]}}